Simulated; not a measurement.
{"formula": "Y2SbP", "space_group": "R-3m", "property": "optical response and colour of a metal", "method": {"name": "r²SCAN+rVV10", "program": "dft", "known_error": "In our tests on 21 metals, its reflectance near 633 nm missed the measured one by 4 percentage points in the median, but by 19 to 28 in copper, TiN and AuAl₂, and in an earlier test by 38 in VN."}, "notes": ["The spectrum is that of independent particles, without local fields or spin–orbit coupling. The free electrons' damping isn't calculated, but taken as 0.1 eV. The transitions between bands are smeared by 0.1 eV, and their lifetimes, which would smooth peaks and dips, are left out.", "A reflectance is a flat surface's at normal incidence, and the colour is that of its mirror reflection in daylight. They and ε are means over polarisations. The film is free-standing and has that mean ε, and the sunlight is AM1.5G. The sphere is far smaller than the wavelength, and a value for a range is a mean over photon energy. The dip is the lowest clear local minimum from 390 to 750 nm, and its place is only rough.", "The lowest plasmon is taken as the first energy at which ε₁ rises through zero with an ε₂ under 2, or under 5 if that zero is sharp. The strongest peak of energy loss can lie far higher. Over 8 eV ε₁ often grazes zero, so the plasmon can be many eV wide, and another zero could have counted. Its energy hasn't been tested against measurement."], "structure": {"cell": {"a": 4.158, "c": 20.777}, "sites": [["Y", "6c", 0, 0, 0.2422], ["Sb", "3a", 0, 0, 0], ["P", "3b", 0, 0, 0.5]], "relaxed_in": "r²SCAN+rVV10", "starting_structure": "a calculated one from the Alexandria database"}, "values": {"unscreened_plasma_energy_of_free_electrons_eV": 2.41, "least_unscreened_plasma_energy_over_polarisations_eV": 2.22, "polarisation_of_plasmon_and_onset": "across c", "lowest_plasmon_eV": 15.66, "interband_onset_eV": null, "reflectance_percent": {"450 nm": 34, "550 nm": 33, "633 nm": 35, "650 nm": 36}, "permittivity_at_633_nm": {"ε1": 6.7, "ε2": 9.7}, "dip_in_reflectance": {"wavelength_nm": 540, "reflectance_percent": 33}, "interband_ε2": {"0.5 eV": 4.0, "0.75 eV": 6.8, "1 eV": 10, "1.25 eV": 12, "1.5 eV": 12, "2 eV": 9.4, "3 eV": 9.8, "5 eV": 8.7}, "colour_CIELAB": {"L*": 65, "a*": 3, "b*": -1, "C*": 3}, "sunlight_absorbed_by_an_opaque_piece_percent": 62, "daylight_through_a_10_nm_film_percent": 43, "width_of_hyperbolic_range_eV": 0.0, "absorption_of_a_small_sphere_in_water_um2_per_um3": {"400 to 700 nm": 11, "700 to 1350 nm": 5.8}, "mean_interband_ε2_from_800_to_2500_nm": 9.5}, "ground_state": {"method": "r²SCAN+rVV10", "program": "dft", "energy_above_hull_meV_per_atom": 38, "magnetic_order": "none"}, "notes_on_the_results": {"notes": ["The free electrons' plasma energy is 2.41 eV (2.5 across c and 2.2 along c). The plasmon is given for light polarised across c, where the crystal conducts best. That polarisation's ε₁ first rises through zero at 0.54 eV, but with an ε₂ of 10 that is too damped to count as a plasmon. The lowest zero that is sharp, or has little loss, is the plasmon at 15.66 eV. By axis, the lowest plasmons are: none under 8 eV (a zero at 0.54 eV is too damped) across c and 0.54 eV along c.", "Up to 8 eV, the mean ε₂ of the transitions between bands has local peaks of 13 at 1.4 eV and 12 at 3.3 eV. For light polarised across c, the ε₂ of the transitions between bands is already over 1 at 0.3 eV, the lowest energy that is looked at, so no onset is given. A clear window, in which it stays under 1 just above the plasmon, is looked for only where the plasmon lies under 5 eV.", "At 633 nm, depending on the polarisation, it reflects 33% across c and 40% along c, a contrast of 7 points.", "Between 0.5 and 5 eV, a small sphere of it in water absorbs with its most prominent peak at 0.51 eV, where its cross-section for each volume is 7.9 μm² per μm³ and ε is −2.5 + 3.8i for the polarisation that absorbs most. By 5 eV that cross-section has risen further, to 46. The sphere's plasmon needs ε₁ near −3.5 and a small ε₂.", "From 5.53 eV to 5.59 eV, ε₁ is negative for one polarisation and positive for another. But to count as hyperbolic it has to be larger in size than ε₂ in both, and no such range is 0.05 eV wide. Within that stretch it comes nearest at 5.56 eV, where ε is 0.28 + 8.9i across c and −0.40 + 10i along c."]}, "run_times": {"this_property": ["r²SCAN+rVV10 single point with independent-particle optics (4 atoms, 784 k-points, 62 bands, k·p interpolation between the k-points): 27 s on 4 vCPUs (AMD EPYC)."]}}